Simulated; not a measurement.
{"formula": "C9H13NO4", "space_group": "Cc", "property": "electric field gradients and quadrupole couplings", "method": {"name": "r²SCAN+rVV10", "program": "dft", "known_error": "In our tests on 74 crystals, 83 quadrupole couplings of various elements lay typically 10% from the measured ones, and within 25% four times in five, though small ones can be far off."}, "notes": ["The gradients are for atoms at rest. Vzz is the tensor's principal value of largest size. A coupling is the size of eQVzz/h, for the isotope's tabulated quadrupole moment Q (Stone, IAEA, INDC(NDS)-0833, 2021). A site's number counts its element's sites in the structure's order.", "Our tests had no ²H, and no ¹⁴N in a molecule. Where water or a CH₃, NH₃ or NH₄ group turns, a measured coupling is an average, and can be far smaller.", "The remaining notes are on the crystal's structure and ground state.", "In a crystal of molecules, the gap in r²SCAN+rVV10 was typically 35 to 45% narrower than by G₀W₀ in our tests."], "caution": "Some of these results are doubtful; see the notes after them.", "values": {"sites": {"C1": {"Vzz_1e21_V_per_m2": 3.77, "asymmetry": 0.14}, "C2": {"Vzz_1e21_V_per_m2": 3.71, "asymmetry": 0.32}, "C3": {"Vzz_1e21_V_per_m2": -3.69, "asymmetry": 0.26}, "C4": {"Vzz_1e21_V_per_m2": 1.85, "asymmetry": 0.38}, "C5": {"Vzz_1e21_V_per_m2": 1.99, "asymmetry": 0.37}, "C6": {"Vzz_1e21_V_per_m2": 3.33, "asymmetry": 0.08}, "C7": {"Vzz_1e21_V_per_m2": 3.6, "asymmetry": 0.06}, "C8": {"Vzz_1e21_V_per_m2": 1.62, "asymmetry": 0.67}, "C9": {"Vzz_1e21_V_per_m2": 3.81, "asymmetry": 0.42}, "H1": {"Vzz_1e21_V_per_m2": 2.67, "asymmetry": 0.06, "isotope": "2H", "quadrupole_coupling_size_MHz": 0.184, "highest_NQR_line_MHz": 0.141}, "H2": {"Vzz_1e21_V_per_m2": 2.72, "asymmetry": 0.06, "isotope": "2H", "quadrupole_coupling_size_MHz": 0.188, "highest_NQR_line_MHz": 0.144}, "H3": {"Vzz_1e21_V_per_m2": 2.61, "asymmetry": 0.08, "isotope": "2H", "quadrupole_coupling_size_MHz": 0.18, "highest_NQR_line_MHz": 0.139}, "H4": {"Vzz_1e21_V_per_m2": 2.66, "asymmetry": 0.07, "isotope": "2H", "quadrupole_coupling_size_MHz": 0.184, "highest_NQR_line_MHz": 0.141}, "H5": {"Vzz_1e21_V_per_m2": 2.68, "asymmetry": 0.18, "isotope": "2H", "quadrupole_coupling_size_MHz": 0.185, "highest_NQR_line_MHz": 0.147}, "H6": {"Vzz_1e21_V_per_m2": 2.9, "asymmetry": 0.09, "isotope": "2H", "quadrupole_coupling_size_MHz": 0.201, "highest_NQR_line_MHz": 0.155}, "H7": {"Vzz_1e21_V_per_m2": 2.9, "asymmetry": 0.07, "isotope": "2H", "quadrupole_coupling_size_MHz": 0.201, "highest_NQR_line_MHz": 0.154}, "H8": {"Vzz_1e21_V_per_m2": 2.88, "asymmetry": 0.04, "isotope": "2H", "quadrupole_coupling_size_MHz": 0.199, "highest_NQR_line_MHz": 0.151}, "H9": {"Vzz_1e21_V_per_m2": 2.91, "asymmetry": 0.05, "isotope": "2H", "quadrupole_coupling_size_MHz": 0.201, "highest_NQR_line_MHz": 0.153}, "H10": {"Vzz_1e21_V_per_m2": 2.27, "asymmetry": 0.04, "isotope": "2H", "quadrupole_coupling_size_MHz": 0.157, "highest_NQR_line_MHz": 0.119}, "H11": {"Vzz_1e21_V_per_m2": 3.11, "asymmetry": 0.06, "isotope": "2H", "quadrupole_coupling_size_MHz": 0.215, "highest_NQR_line_MHz": 0.165}, "H12": {"Vzz_1e21_V_per_m2": 2.28, "asymmetry": 0.03, "isotope": "2H", "quadrupole_coupling_size_MHz": 0.158, "highest_NQR_line_MHz": 0.119}, "H13": {"Vzz_1e21_V_per_m2": 2.44, "asymmetry": 0.2, "isotope": "2H", "quadrupole_coupling_size_MHz": 0.169, "highest_NQR_line_MHz": 0.135}, "O1": {"Vzz_1e21_V_per_m2": 15.2, "asymmetry": 0.96, "isotope": "17O", "quadrupole_coupling_size_MHz": 9.42, "highest_NQR_line_MHz": 2.51}, "O2": {"Vzz_1e21_V_per_m2": 14.3, "asymmetry": 0.56, "isotope": "17O", "quadrupole_coupling_size_MHz": 8.82, "highest_NQR_line_MHz": 2.51}, "O3": {"Vzz_1e21_V_per_m2": -12.7, "asymmetry": 0.66, "isotope": "17O", "quadrupole_coupling_size_MHz": 7.87, "highest_NQR_line_MHz": 2.2}, "O4": {"Vzz_1e21_V_per_m2": -12.1, "asymmetry": 0.66, "isotope": "17O", "quadrupole_coupling_size_MHz": 7.48, "highest_NQR_line_MHz": 2.09}, "N": {"Vzz_1e21_V_per_m2": 2.46, "asymmetry": 0.66, "Vzz_axis": "towards a neighbouring C", "isotope": "14N", "quadrupole_coupling_size_MHz": 1.22, "highest_NQR_line_MHz": 1.11}}}, "structure": {"cell": {"a": 20.731, "b": 4.458, "c": 10.875, "beta": 115.71}, "sites": [["C", "4a", 0, -0.0144, 0], ["C", "4a", 0.0286, 0.0201, 0.3936], ["C", "4a", 0.1697, 0.3751, 0.3441], ["C", "4a", 0.1918, 0.4561, 0.481], ["C", "4a", 0.2102, 0.1682, 0.3102], ["C", "4a", 0.2536, 0.3347, 0.5812], ["C", "4a", 0.2717, 0.0481, 0.4116], ["C", "4a", 0.2949, 0.1299, 0.5483], ["C", "4a", 0.3607, 0.0033, 0.156], ["H", "4a", 0.0002, 0.1897, 0.3162], ["H", "4a", 0.007, 0.2347, 0.5477], ["H", "4a", 0.0279, 0.1535, 0.0782], ["H", "4a", 0.0849, 0.0859, 0.4438], ["H", "4a", 0.0824, 0.3948, 0.7819], ["H", "4a", 0.1601, 0.3853, 0.0071], ["H", "4a", 0.1922, 0.1002, 0.2047], ["H", "4a", 0.2702, 0.4002, 0.6866], ["H", "4a", 0.3028, 0.1117, 0.885], ["H", "4a", 0.3963, 0.3916, 0.8616], ["H", "4a", 0.4016, 0.4703, 0.5063], ["H", "4a", 0.4103, 0.2343, 0.3902], ["H", "4a", 0.4751, 0.2141, 0.2537], ["O", "4a", 0.0239, 0.2652, 0.8319], ["O", "4a", 0.1104, 0.4893, 0.2432], ["O", "4a", 0.3775, 0.0655, 0.7795], ["O", "4a", 0.3985, 0.1804, 0.1229], ["N", "4a", 0.422, 0.4457, 0.4363]], "relaxed_in": "r²SCAN+rVV10", "starting_structure": "a measured one from the Crystallography Open Database"}, "ground_state": {"method": "r²SCAN+rVV10", "program": "dft", "energy_above_hull_meV_per_atom": 138, "magnetic_order": "none"}, "notes_on_the_results": {"notes": ["By Löwdin's projections, N's p orbital along the axis of Vzz holds 1.27 electrons, and the two across it 1.41 each on average. These counts move charge from anions to cations, so they compare only between sites with like neighbours, and to about 0.03 electron. In our tests an imbalance of under 0.2 electron followed the gradient poorly.", "Where the asymmetry is near 1, Vzz's sign and axis say little.", "The remaining notes are on the crystal's structure and ground state.", "Its volume ends 5% smaller than in the measured structure from which it began. The calculation leaves out thermal and zero-point expansion."]}, "run_times": {"this_property": ["r²SCAN+rVV10 single point with electric field gradients (54 atoms, 96 k-points): 19 s on 16 vCPUs (Intel Xeon).", "r²SCAN+rVV10 single point (54 atoms, 96 k-points): 37 s on 16 vCPUs (Intel Xeon).", "Together these used 15 vCPU-minutes."]}}